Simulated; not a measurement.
{"step": "Si• + HF → Si–F + H", "site": "a dangling bond on Si, backed by one Ge, one O and one Si", "place": "0.7 Å into the Si₀.₅Ge₀.₅ from interface 1, the upper (001) face of Si₀.₅Ge₀.₅ under SiO₂", "stack": "HfO₂/SiO₂ on Si₀.₅Ge₀.₅(001)", "series": ["a molecule that passivates one dangling bond and frees an H atom (at H102, a dangling bond on Si, backed by one Ge, one O and one Si) in a stack of HfO₂/SiO₂ on Si₀.₅Ge₀.₅(001), by the molecule", "the step X• + HF → X–F + H (X is the site's own atom), at the dangling bonds in a stack of HfO₂/SiO₂ on Si₀.₅Ge₀.₅(001)", "X• + HF → X–F + H (X is the site's own atom), at the dangling bond that H102 leaves in a stack of HfO₂/SiO₂ on Si(001), and in stacks of the same bonding, by the channel's share of Ge"], "model": "The clean cell has 289 atoms and is 10.9 × 10.9 Å in the plane. It repeats 16 Å of Si₀.₅Ge₀.₅, 6 Å of amorphous SiO₂, 10 Å of amorphous HfO₂ and 6 Å of amorphous SiO₂, with no vacuum. The cell is a periodic stack of 16 Å of Si₀.₅Ge₀.₅(001), at Si's r²SCAN lattice in the plane, and 10 Å of amorphous HfO₂, of about 9.5 g/cm³, with 6 Å of amorphous SiO₂ between them on each side. The alloy is ordered, and its outermost plane on each face is all Si. The channel's two faces have 24 Si–O and 4 Si–H bonds, and 2 Si–Si between their own atoms. The film has just enough oxygen to close every shell. The learned potentials NEP89 and PET-MAD melted the film and cooled it over about 160 ps, with restraints that kept the faces' chosen bonds, the layers and a small dipole, and kept it from crystallising. It was chosen from several such quenches for a clean gap and a weak field in the channel, in r²SCAN, as HfO₂/SiO₂ on Si(001), whose elements were then changed. r²SCAN made and undid 12 defects in it, to let it settle, and relaxed its atoms and its period. A real interface has many local structures, and this is only one model.", "method": "Plane-wave PAW DFT in our DFT code, with waves that fade out about a cutoff of 510 eV and end at 561, the one k-point (¼, ¼, ¼) and 0.01 eV of Gaussian smearing. A model of springs sketched routes for this step, with its possible partners and the sides from which they meet. PET-MAD and another learned potential followed those, and proposed 4 routes. The meta-GGA r²SCAN took a single point at each one's top, and relaxed the ends of each, with all atoms free in a fixed lattice. It ran a climbing-image nudged elastic band of five inner images on 1 of them. The screened hybrid HSE06 then relaxed that route's ends and band again. The values in the double range-separated hybrid HISS and the long-range corrected hybrid LC-ωPBE are single points on HSE06's structures. The values in r²SCAN+rVV10 and the GGA RPBE are single points on r²SCAN's structures. The periodic images of each stage's fitted dipole are removed by this study's own model of layered dielectrics. Every functional's start, top and end were solved with a search for lower electronic states. This is one step at one site of one model, and another mechanism can be lower. The energies have no vibrations, tunnelling or temperature.", "known_errors": "Against 10 measured activation energies of H₂'s reaction with dangling bonds and of the H's loss, with zero-point terms, HSE06 was 0.35 eV off on average (16% of their size). That missed our marks, but beat predicting no change between like cases. The others' mean misses were: HISS 0.36 eV (17%), r²SCAN 0.39 eV (18%). At the Si and Ge of a channel, its barriers counted from H₂ in the gas were on average 0.33 eV too low (21%), and its energies to free an H atom 0.48 eV too high (18%). Some of the measured barriers count from H₂ dissolved in the oxide, which could move that first error by 0.1 eV (6%) either way. Those are all in Si, SiGe, SiC or SiO₂, and no other material's, passivant's or step's energy was checked. In 162 cases drawn at random, a wider search from another seed found a top over 0.1 eV lower in r²SCAN for 11, by up to 1.05 eV (65% of its barrier). In 124 cases, VASP's r²SCAN barrier on the same structures differed by 0.01 eV on average (0.9%). A site alone was relaxed once from the clean stack's structure, with no search for lower forms. ", "notes": ["In HSE06 and r²SCAN the H that is given off ends bonded to Ge84, and not as a free atom.", "In HSE06 the program warned that an end may lie above its minimum, which would make the barrier from it too low.", "In RPBE the end has a hole in the stack's own bands, or on atoms further from the site. Its energy then may depend on this thin cell, so no barrier or reaction energy uses it."], "conventions": "The reaction energy is the end's less the start's. Each is this route's own local minimum, with the reactants or the products side by side, and their lowest form can lie well under it. Atoms keep their numbers in the clean stack, but for added ones and the site's own H, which follow those, and z runs across the layers. Each near atom is given in one periodic image, so a bond may cross the cell's edge. An IAO charge is an atom's charge in our DFT code's intrinsic atomic orbitals.", "bonds_in_HSE06": {"broken": ["Ge79–Ge84", "F290–H291"], "formed": ["Ge84–H291", "Si91–F290"]}, "barrier_eV": {"HSE06": 1.03, "HISS": 1.22, "LC-ωPBE": 1.47, "r²SCAN": 1.0, "r²SCAN+rVV10": 0.98, "RPBE": 0.87}, "reverse_barrier_eV": {"HSE06": 1.66, "HISS": 1.9, "LC-ωPBE": 2.15, "r²SCAN": 1.73, "r²SCAN+rVV10": 1.7}, "reaction_energy_eV": {"HSE06": -0.63, "HISS": -0.68, "LC-ωPBE": -0.68, "r²SCAN": -0.73, "r²SCAN+rVV10": -0.72}, "eV over the neutral dangling bond alone and HF in the gas": {"start": {"HSE06": -0.02, "HISS": -0.05, "LC-ωPBE": -0.02, "r²SCAN": -0.21, "r²SCAN+rVV10": -0.37, "RPBE": 0.27}, "top": {"HSE06": 1.01, "HISS": 1.17, "LC-ωPBE": 1.45, "r²SCAN": 0.79, "r²SCAN+rVV10": 0.62, "RPBE": 1.14}, "end": {"HSE06": -0.65, "HISS": -0.73, "LC-ωPBE": -0.7, "r²SCAN": -0.94, "r²SCAN+rVV10": -1.09}}, "eV over the neutral passivated site alone and a free H atom": {"start": {"HSE06": 0.01, "HISS": 0.11, "LC-ωPBE": 0.2, "r²SCAN": -0.07, "r²SCAN+rVV10": -0.14, "RPBE": -0.03}, "top": {"HSE06": 1.04, "HISS": 1.33, "LC-ωPBE": 1.67, "r²SCAN": 0.93, "r²SCAN+rVV10": 0.84, "RPBE": 0.84}, "end": {"HSE06": -0.62, "HISS": -0.58, "LC-ωPBE": -0.49, "r²SCAN": -0.8, "r²SCAN+rVV10": -0.86}}, "reaction_energy_between_the_separated_parts_eV": {"HSE06": -0.03, "HISS": -0.16, "LC-ωPBE": -0.22, "r²SCAN": -0.14, "r²SCAN+rVV10": -0.23, "RPBE": 0.3}, "agreement_of_the_functionals": {"spread_of_the_barrier": "0.60 eV, or 58% of HSE06's barrier", "all_give_the_reaction_energy_one_sign": true}, "paths": {"HSE06": {"distance_along_it_angstrom": [0.0, 1.31, 2.09, 3.39, 4.52, 5.34, 6.11], "uncorrected_energy_eV": [0.0, 0.05, 0.03, 0.6, 1.03, -0.5, -0.63], "lengths_angstrom": {"Ge79–Ge84": [2.43, 2.44, 2.43, 2.44, 2.55, 2.74, 2.93], "Ge84–H291": [2.97, 3.29, 3.3, 2.71, 2.36, 1.58, 1.56], "Si91–F290": [3.23, 3.18, 2.9, 2.9, 1.94, 1.6, 1.6], "F290–H291": [0.94, 0.93, 0.94, 0.93, 1.03, 2.07, 2.35]}}, "r²SCAN": {"distance_along_it_angstrom": [0.0, 0.82, 1.29, 2.38, 3.32, 4.2, 4.97], "uncorrected_energy_eV": [0.0, 0.18, 0.26, 0.64, 1.0, -0.64, -0.73], "lengths_angstrom": {"Ge79–Ge84": [2.44, 2.44, 2.44, 2.44, 2.54, 2.77, 2.9], "Ge84–H291": [2.97, 2.75, 2.68, 2.69, 2.41, 1.58, 1.57], "Si91–F290": [3.2, 2.98, 2.93, 2.85, 1.98, 1.6, 1.6], "F290–H291": [0.95, 0.93, 0.93, 0.93, 1.03, 2.13, 2.37]}}}, "hydrogen's_vibrations_in_r²SCAN": {"moving_atoms_with_all_others_held": ["H291"], "harmonic_modes_per_cm": {"start": [643, 833, 3381], "top": [579, 760, 1689], "end": [542, 620, 1891]}, "note": "The top's unstable mode needs atoms that are held here, so it isn't among these, and the top's zero-point term keeps a mode too many.", "zero_point_energy_to_add_eV": {"barrier": {"H": -0.113, "D": -0.08}, "reverse_barrier": {"H": -0.002, "D": -0.001}, "reaction_energy": {"H": -0.112, "D": -0.079}}}, "rates": {"about": "Estimates as (kT/h) exp(−barrier/kT), with any zero-point term above, and with no entropy or tunnelling. They are for atoms that already lie as at that end, so the supply of a reactant isn't in them. A barrier under 0.15 eV has none, nor has a path with no top between its ends, or an end that is held or that lies over a dip. The isotope ratio is from the harmonic partition functions of the modes above. An error of 0.1 eV is a factor of 18 at 125 °C, and of 6 at 400 °C.", "forward at 125 °C": {"log10_per_second": {"HSE06": 1.3, "HISS": -1.1, "LC-ωPBE": -4.3, "r²SCAN": 1.7, "r²SCAN+rVV10": 1.9, "RPBE": 3.3}, "spread_in_decades": 7.6, "rate_over_that_with_D_for_every_moving_H": 2.5}, "forward at 400 °C": {"log10_per_second": {"HSE06": 6.3, "HISS": 4.9, "LC-ωPBE": 3.0, "r²SCAN": 6.5, "r²SCAN+rVV10": 6.7, "RPBE": 7.5}, "spread_in_decades": 4.5, "rate_over_that_with_D_for_every_moving_H": 1.6}, "reverse at 125 °C": {"log10_per_second": {"HSE06": -8.1, "HISS": -11.1, "LC-ωPBE": -14.3, "r²SCAN": -9.0, "r²SCAN+rVV10": -8.6}, "spread_in_decades": 6.2, "rate_over_that_with_D_for_every_moving_H": 1.0}, "reverse at 400 °C": {"log10_per_second": {"HSE06": 0.7, "HISS": -1.1, "LC-ωPBE": -2.9, "r²SCAN": 0.2, "r²SCAN+rVV10": 0.4}, "spread_in_decades": 3.6, "rate_over_that_with_D_for_every_moving_H": 1.0}}, "electrons_in_HSE06": {"gap of Si₀.₅Ge₀.₅, eV": 0.74, "start": {"iao_charges": {"F290": -0.51, "H291": 0.45, "Si91": 0.56}, "hirshfeld_spins": {"Si91": 0.54}, "localised orbitals over the valence edge of Si₀.₅Ge₀.₅": [{"eV": -0.31, "spin": "up", "filling": 1.0, "largest_shares": {"Si91": 0.35, "Ge81": 0.07, "Si88": 0.07}}]}, "top": {"iao_charges": {"F290": -0.4, "H291": 0.37, "Si91": 0.93}, "hirshfeld_spins": {"Ge84": 0.1, "Si92": 0.08, "H291": 0.08, "Si76": 0.07}, "localised orbitals over the valence edge of Si₀.₅Ge₀.₅": [{"eV": 0.74, "spin": "up", "filling": 1.0, "largest_shares": {"H291": 0.13, "Si92": 0.08, "Si76": 0.07, "Ge79": 0.06}}]}, "end": {"iao_charges": {"F290": -0.53, "H291": -0.04, "Si91": 1.13}, "hirshfeld_spins": {"Ge79": 0.35, "H291": 0.08, "Ge84": 0.06, "Ge87": 0.05}, "localised orbitals over the valence edge of Si₀.₅Ge₀.₅": [{"eV": 0.49, "spin": "down", "filling": 0.0, "largest_shares": {"Ge79": 0.28, "H291": 0.08, "Ge87": 0.06, "Ge68": 0.05}}]}}, "ends_in_HSE06": {"start": [{"atom": "F290", "bonds_angstrom": {"H291": 0.942}}, {"atom": "H291", "bonds_angstrom": {"F290": 0.942}}, {"atom": "Si91", "bonds_angstrom": {"O97": 1.661, "Si88": 2.327, "Ge81": 2.35}, "bond_angles_degrees": [107.3, 107.6, 111.7]}], "end": [{"atom": "F290", "bonds_angstrom": {"Si91": 1.598}}, {"atom": "H291", "bonds_angstrom": {"Ge84": 1.564}}, {"atom": "Si91", "bonds_angstrom": {"F290": 1.598, "O97": 1.647, "Si88": 2.312, "Ge81": 2.337}, "bond_angles_degrees": [104.9, 107.9, 108.6, 109.0, 110.0, 116.3]}]}, "near_atoms_in_HSE06_angstrom": {"start": {"H291": [1.43, -0.37, 1.28], "F290": [0.51, -0.19, 1.3], "Ge84": [2.14, 0.66, -1.41], "Si91": [-2.11, -1.03, -0.4], "O103": [0.49, 2.59, 1.22], "Si92": [1.21, 2.59, -0.27], "Ge81": [-0.52, -2.14, -1.71], "O101": [1.09, -3.02, 0.95], "Si76": [0.9, -0.72, -2.95], "O106": [3.03, -0.79, 1.3], "O272": [-0.96, -2.34, 2.59], "Si88": [-3.28, 0.57, -1.62], "O97": [-3.21, -2.17, 0.11], "Si95": [3.78, -0.46, -0.14], "O129": [-2.81, -0.35, 2.49], "Si90": [0.58, -3.75, -0.42], "O205": [-1.67, 1.99, 2.72], "Si119": [0.57, -2.91, 2.48], "O236": [1.81, -2.08, 3.17], "Si175": [-3.09, 1.23, 2.7], "Si217": [-2.39, -1.78, 3.15], "Si160": [3.29, -1.61, 2.68], "O107": [-3.99, 1.8, 1.46], "Ge79": [3.61, 1.93, -2.88], "Si94": [-4.3, -3.32, -0.31], "O169": [3.91, -0.7, 3.85], "Si80": [-4.67, -0.79, -2.96]}, "top, those over 0.1 Å from the start": {"H291": [0.0, 0.0, 0.0], "F290": [-0.9, -0.17, 0.46], "Ge84": [1.94, 0.56, -1.22], "Si91": [-2.12, -1.1, -0.73], "Ge81": [-0.47, -2.24, -1.89], "O101": [1.01, -2.91, 0.92], "O106": [3.11, -0.86, 1.32], "O97": [-3.1, -2.11, 0.1], "Ge79": [3.49, 1.85, -2.79]}, "end, those over 0.1 Å from the start": {"H291": [0.93, -0.35, -0.04], "F290": [-1.33, -0.22, 0.6], "Ge84": [1.85, 0.42, -1.05], "Si91": [-2.1, -1.01, -0.57], "Ge81": [-0.51, -2.17, -1.82], "O101": [1.01, -2.95, 0.93], "O106": [3.26, -0.99, 1.31], "O129": [-2.94, -0.34, 2.62], "Si94": [-4.29, -3.22, -0.33]}}, "other_routes_in_r²SCAN": ["Its start relaxed to quite another structure.", "Its end relaxed to quite another structure.", "Its start relaxed to quite another structure."], "run_times": ["r²SCAN relaxation in our DFT code (289 atoms): 192 s on 16 vCPUs (AMD EPYC).", "r²SCAN single point with a search for lower states in our DFT code, 2 runs (288 to 289 atoms): 291 to 392 s each on 32 vCPUs (AMD EPYC, Intel Xeon).", "sketches of the reaction's routes from a model of springs: 5 s on 2 vCPUs (AMD EPYC).", "searches for saddles and their ends with a learned potential, and not DFT (290 atoms): 110 s on one shared H100.", "r²SCAN single point in our DFT code, 4 runs (290 atoms): 211 to 343 s each on 32 vCPUs (AMD EPYC 9755, Intel Xeon).", "r²SCAN relaxation of a reaction's end in our DFT code, 3 runs (288 to 290 atoms): 385 to 564 s each on 32 vCPUs (AMD EPYC 9755, Intel Xeon).", "search of the reaction's routes with the learned potential PET-MAD (290 atoms): 482 s on 16 vCPUs (Intel Xeon).", "r²SCAN relaxation of a reaction's end in our DFT code, 7 runs (289 to 290 atoms): 13 to 76 s each on one H100.", "r²SCAN elastic band in our DFT code (290 atoms): 207 s on one H100.", "r²SCAN single point with a search for lower states in our DFT code, 4 runs (289 to 290 atoms): 22 to 31 s each on one H100.", "HSE06 relaxation in our DFT code (289 atoms): 46 s on one H200.", "HSE06 single point with a search for lower states in our DFT code (289 atoms): 80 s on one H200.", "HSE06 relaxation of a reaction's end in our DFT code, 3 runs (289 to 290 atoms): 25 to 66 s each on one H100.", "HSE06 elastic band in our DFT code (290 atoms): 704 s on one H100.", "HSE06 single point with a search for lower states in our DFT code, 4 runs (289 to 290 atoms): 76 to 116 s each on one H100.", "HSE06 relaxation of a reaction's end in our DFT code (288 atoms): 1,585 s on 32 vCPUs (Intel Xeon).", "HSE06 single point with a search for lower states in our DFT code (288 atoms): 1,108 s on 60 vCPUs (AMD EPYC).", "HISS single point with a search for lower states in our DFT code, 4 runs (289 to 290 atoms): 89 to 103 s each on one H100.", "HISS single point with a search for lower states in our DFT code (289 atoms): 98 s on one H200.", "HISS single point with a search for lower states in our DFT code (288 atoms): 4,106 s on 60 vCPUs (Intel Xeon).", "RPBE single point with a search for lower states in our DFT code, 4 runs (289 to 290 atoms): 19 to 25 s each on one H100.", "RPBE single point with a search for lower states in our DFT code, 2 runs (288 to 289 atoms): 175 to 307 s each on 32 vCPUs (Intel Xeon).", "r²SCAN+rVV10 single point with a search for lower states in our DFT code, 4 runs (289 to 290 atoms): 18 to 32 s each on one H100.", "r²SCAN+rVV10 single point with a search for lower states in our DFT code, 2 runs (288 to 289 atoms): 162 to 554 s each on 32 vCPUs (AMD EPYC).", "LC-ωPBE single point with a search for lower states in our DFT code, 5 runs (289 to 290 atoms): 161 to 366 s each on one H100.", "LC-ωPBE single point with a search for lower states in our DFT code (288 atoms): 4,476 s on 60 vCPUs (AMD EPYC).", "r²SCAN displacements of hydrogen in our DFT code, 3 runs (290 atoms): 775 to 1,074 s each on 32 vCPUs (AMD EPYC 9755)."]}